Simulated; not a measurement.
{"formula": "Pb2HfO6", "space_group": "P4_2/mnm", "property": "effective masses", "method": {"name": "r²SCAN without spin–orbit coupling or phonons, as the bare bands' conductivity masses, averaged over each edge's carriers at 300 K", "program": "The DFT code and BoltzTraP2 26.3.1"}, "notes": ["A carrier's mass is the harmonic mean over directions.", "The distance to the next band is the least at one k-point, among the states within 0.1 eV of the edge.", "Spin–orbit coupling on its heavy atoms can change the masses markedly.", "The remaining notes are on the crystal's structure and ground state.", "The gap in r²SCAN is typically 20 to 30% too narrow, by our tests."], "caution": "Some of these results are doubtful; see the notes after them.", "values": {"electron_mass_mₑ": 0.24, "electron_masses_by_direction_mₑ": {"in the ab plane": 0.25, "along c": 0.24}, "electron_density_of_states_mass_mₑ": 0.24, "effective_density_of_conduction_states_at_300_K_per_cm3": 2.9e+18, "conduction_bottom_at": "Γ", "distance_to_the_next_conduction_band_eV": 1.36, "hole_mass_mₑ": 2.0, "hole_masses_by_direction_mₑ": {"in the ab plane": 1.9, "along c": 2.2}, "hole_density_of_states_mass_mₑ": 1.9, "effective_density_of_valence_states_at_300_K_per_cm3": 6.4e+19, "valence_top_at": "Γ", "distance_to_the_next_valence_band_eV": 0.21}, "structure": {"cell": {"a": 4.929, "c": 10.046}, "sites": [["Pb", "4e", 0, 0, 0.3343], ["Hf", "2a", 0, 0, 0], ["O", "4f", 0.2991, 0.2991, 0], ["O", "8j", 0.3093, 0.3093, 0.3391]], "relaxed_in": "r²SCAN", "starting_structure": "a calculated one from the Alexandria database"}, "ground_state": {"method": "r²SCAN", "program": "dft", "energy_above_hull_meV_per_atom": 38, "magnetic_order": "none"}, "notes_on_the_results": {"notes": ["The gap of these bands, 1.10 eV, is well under HSE06's with spin–orbit coupling, 2.14, so a light band's mass is probably too light."], "on_the_method": {"known_error": "These bands' gap is far from HSE06's, which our tests don't cover, and a light band's mass can then be off by a factor of two or more."}}, "run_times": {"this_property": ["r²SCAN single point with band energies (18 atoms, 75 k-points, bands at 32 k-points): 27 s on 4 vCPUs (Intel Xeon).", "r²SCAN single point with band energies, 5 runs (18 atoms, 75 k-points): from 10 s (bands at 61 k-points) to 41 s (bands at 320 k-points) on 16 vCPUs (Intel Xeon), summing to 1.8 min.", "BoltzTraP2, band interpolation and Boltzmann transport (18 atoms, 5 bands, 212 irreducible k-points): 7 s on 4 vCPUs (Intel Xeon).", "Together these used 31 vCPU-minutes."]}}